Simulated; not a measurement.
{"step": "CH3CH(CH2)CH3* → CH3C(CH2)CH3* + H*", "abbreviations": {"CH3CH(CH2)CH3": "isobutyl, C4H9"}, "face": "Al₃Ti(110)", "about": "Part of a network of reactions for the thermal atomic layer deposition of Al3Ti on itself. The slab was cut from the crystal at rev-vdW-DF2's lattice (a = 3.833, c = 8.610 Å), and is 8.1 Å thick, with its lowest 57% of atoms held and Al outermost. In rev-vdW-DF2 it had the lowest surface energy of 23 endings of 9 low-index faces that aren't polar, each in its smallest cell, at chemical potentials midway between those of the film's equilibria with its two neighbouring solids. In rev-vdW-DF2's tests of this slab with Cl, CO and an adatom, a finer k-mesh than the energies' moved an energy of adsorption by up to 0.03 eV (1.9%), a wider cell (where the site was the same) by 0.007 eV (0.5%), and more held layers by 0.07 eV (4.5%), where the percentages are of those energies' mean size.", "method": "Plane-wave PAW DFT in our DFT code. rev-vdW-DF2 made the structures and vibrations, from starts that learned potentials proposed, and r²SCAN+rVV10, optB88-vdW and RPBE are single points on those structures. optB88-vdW is close kin to rev-vdW-DF2, so their agreement shows little, and RPBE has no dispersion, so it binds large fragments too weakly. A star marks what is adsorbed. Each fragment is alone in its cell on a clean face, where a film that grows is crowded and rough. Energies are electronic, with no zero-point energy unless they say so. The slab is Al66Ti18, with its lowest 48 atoms held, in a cell of 1.40 nm² by 27.5 Å, with a dipole correction. Its k-mesh is 2×2 shifted for structures and 3×3 shifted for energies, which are extrapolated from a Gaussian smearing of 0.2 eV. Each energy had a search for lower electronic states. rev-vdW-DF2's also tested for a magnet, and the other methods have spin only where it found one. Wavenumbers are with the slab held still, so by the reduced mass the stretch of a bond to one of its atoms is too low, by up to about half where that atom is much the lighter. Reactants and products are each at their lowest found, and apart, from runs that aren't among those timed here. Atoms count as bonded within 1.22 times the sum of their covalent radii plus 0.1 Å, and hollows of different stacking aren't told apart.", "search": "The learned potential PET-MAD began 18 scans and 40 guesses with the bonds half made, and refined the lowest, which it also tried at 24 other places. Another learned potential climbed from 32 copies of the lowest tops. DFT tried 3 of the lowest paths, and a lower one may exist. Moves between sites and conformers are taken to be faster than the step. One calculator jumped between all these structures, which is the likely cause of any warning on its trajectory's energy.", "known_errors": ["Against 15 barriers of small molecules on Ru, Rh, Ir and NiAl, derived from measurements (three are those of functionals that match molecular beams, one of them RPBE), the mean absolute error was 0.41 eV (46% of the mean size) in rev-vdW-DF2, 0.50 (55%) in r²SCAN+rVV10, 0.35 (39%) in optB88-vdW and 0.16 (18%) in RPBE. On average rev-vdW-DF2 put the 7 from the gas 0.56 eV (77%) too low, the 5 splittings on the surface 0.29 eV (31%) too low and the 3 recombinations 0.28 eV (22%) too high. In rev-vdW-DF2, 29 differences between them of over 0.2 eV (0.87 on average) were 58% off, and 86% had the right sign. So rev-vdW-DF2 missed our pass mark (0.2 eV and 25%, with differences under 50% off and 85% right in sign). RPBE met it. Trends between faces are barely tested. No measured case had a halogen, a precursor or a large ligand, or was on Mo or a silicide.", "A random 162 steps were searched again on PET-MAD alone, about three times as hard and from another seed. In rev-vdW-DF2 its top was over 0.1 eV lower (about 14% of a typical barrier) in 24, and that much higher in 11. Only 10 of the lower ones were converged saddles that lead to the products, and those were at most 0.5 eV lower.", "As a test of the program alone, VASP made r²SCAN+rVV10 single points on the same structures for 1099 steps of smaller fragments without spin. Its barriers differed from our DFT code's by a mean 0.004 eV (0.6% of their mean size), and by at most 0.03."], "outcome": "The top is a saddle that was converged on DFT's forces, with a negative curvature along its mode. DFT relaxations from its two sides gave the structures before and after it. Those could stop at 0.05 eV/Å, so either may be a shelf and no true minimum.", "top_above_the_reactants_eV": {"rev-vdW-DF2": 1.0, "r²SCAN+rVV10": 1.04, "optB88-vdW": 0.99, "RPBE": 1.07, "range": "0.08 eV, 8% of their mean size (0.05 eV without RPBE)"}, "reaction_energy_eV": {"rev-vdW-DF2": 0.34, "r²SCAN+rVV10": 0.34, "optB88-vdW": 0.37, "RPBE": 0.5, "range": "0.16 eV, 41% of their mean size (0.03 eV without RPBE)", "signs": "agree"}, "rates": {"about": "By transition-state theory, at kT/h over the highest in free energy of the top and the two sides, with no tunnelling, diffusion or count of equivalent paths. Where two fragments meet, a constant is per site, and is to be multiplied by both coverages. The adsorbate's atoms vibrate harmonically on a rigid slab, with imaginary modes and those under 50 cm⁻¹ raised to that, which understates the entropy of what is loosely bound.", "°C": [200, 300, 400], "forward": {"rev-vdW-DF2_zero_point_change_to_the_top_eV": -0.16, "rev-vdW-DF2_prefactor_over_the_top_at_300_°C_per_s": "6.8e+12", "log10_rate_constant_per_s": {"rev-vdW-DF2": [3.8, 5.4, 6.6], "r²SCAN+rVV10": [3.3, 5.0, 6.3], "optB88-vdW": [3.9, 5.5, 6.7], "RPBE": [3.0, 4.8, 6.0], "range": [0.9, 0.7, 0.7], "range_without_RPBE": [0.6, 0.5, 0.4]}}, "backward": {"rev-vdW-DF2_zero_point_change_to_the_top_eV": -0.02, "rev-vdW-DF2_prefactor_over_the_top_at_300_°C_per_s": "1.6e+12", "log10_rate_constant_per_s": {"rev-vdW-DF2": [5.5, 6.7, 7.5], "r²SCAN+rVV10": [4.9, 6.2, 7.1], "optB88-vdW": [5.8, 6.9, 7.7], "RPBE": [6.3, 7.4, 8.1], "range": [1.4, 1.2, 1.0], "range_without_RPBE": [0.9, 0.7, 0.6]}}}, "in_rev-vdW-DF2": {"apart": {"CH3CH(CH2)CH3*": "C to 1 Al", "CH3C(CH2)CH3*": "no bond to the slab", "H*": "H to 2 Al and 1 Ti"}, "along_the_path": {"before": {"eV_against_the_top_on_the_structures_mesh": -0.98, "parting_C4–H5_Å": 1.12, "bonded": "C to 1 Al"}, "top": {"eV_against_the_top_on_the_structures_mesh": 0.0, "parting_C4–H5_Å": 1.97, "bonded": "C to 1 Al; H to 1 Al"}, "after": {"eV_against_the_top_on_the_structures_mesh": -0.13, "parting_C4–H5_Å": 3.21, "bonded": "H to 1 Al"}}, "at_the_top": {"bonds_to_the_slab_Å": {"C1–Al(s)": [2.26], "H5–Al(s)": [1.63]}, "own_bonds_Å": {"C1–C4": 1.39, "C4–C6": 1.5, "C4–C10": 1.5}, "bader_charge_e": -0.81, "bader_charges_e": {"C1": -0.4, "C4": 0.02, "C6": 0.03, "C10": 0.03}, "work_function_eV": {"clean": 4.3, "with_it": 3.85}, "largest_move_of_a_slab_atom_Å": 0.16, "wavenumbers_cm-1": "263i 35 66 81 120 149 193 209 308 392 412 508 572 727 796 815 904 966 1013 1018 1035 1279 1328 1344 1357 1411 1415 1423 1441 1480 1650 2904 2907 2965 2982 2983 3022 3030 3072", "structure_Å": "C1 0.00 0.00 2.40; H2 -0.59 -0.92 2.48; H3 -0.58 0.93 2.37; C4 1.23 0.04 3.06; H5 2.67 -0.10 1.72; C6 1.77 -1.21 3.70; H7 2.87 -1.18 3.79; H8 1.35 -1.29 4.71; H9 1.48 -2.11 3.14; C10 1.81 1.36 3.46; H11 1.63 2.12 2.69; H12 1.32 1.70 4.39; H13 2.89 1.29 3.65; Al(s) 0.22 -0.08 0.16; Al(s) 3.00 -0.10 0.12"}}, "run_times": ["a search for a fragment's poses with the learned potential PET-MAD (97 atoms): 392 s on 16 vCPUs (AMD EPYC).", "a search for a step's saddles with the learned potential PET-MAD (97 atoms): 2,107 s on 16 vCPUs (Intel Xeon).", "rev-vdW-DF2 search for a saddle and its ends in our DFT code, with the learned potential PET-MAD choosing the steps, 2 runs (97 atoms): 488 to 658 s each on 16 vCPUs (AMD EPYC, Intel Xeon).", "rev-vdW-DF2 relaxation of a slab in our DFT code (84 atoms): 22 s on 16 vCPUs (AMD EPYC).", "rev-vdW-DF2 single point on a slab in our DFT code, with a search for lower electronic states, 3 runs (84 to 97 atoms): 15 to 220 s each on 16 vCPUs (AMD EPYC).", "r²SCAN+rVV10 single point on a slab in our DFT code, with a search for lower electronic states, 2 runs (84 to 97 atoms): 85 to 212 s each on 16 vCPUs (AMD EPYC, Intel Xeon).", "optB88-vdW single point on a slab in our DFT code, with a search for lower electronic states, 2 runs (84 to 97 atoms): 29 to 69 s each on 16 vCPUs (AMD EPYC, Intel Xeon).", "RPBE single point on a slab in our DFT code, with a search for lower electronic states, 2 runs (84 to 97 atoms): 21 to 55 s each on 16 vCPUs (AMD EPYC, Intel Xeon).", "searches for saddles and their ends with a learned potential, and not DFT (97 atoms): 19 s on one shared H100.", "rev-vdW-DF2 force constants of an adsorbate by finite differences in our DFT code, 3 runs (97 atoms): 303 to 354 s each on 16 vCPUs (AMD EPYC)."]}